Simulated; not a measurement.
{"formula": "ZnAlCr4S8", "space_group": "F-43m", "property": "orbital make-up of the electronic states", "method": {"name": "r²SCAN, with Löwdin's projections of the states", "program": "our DFT code", "known_error": "In our tests on 61 crystals, our DFT code and VASP agreed within 0.05 eV on a centre and 1 point on a share nine times in ten, but another choice of orbitals often changes a share by 10 to 60% of itself, and typically moves a centre by 0.1 eV, or by 0.3 for an early metal's d and 0.7 for a metal's p."}, "notes": ["Our DFT code projects the states on free atoms' orbitals, made orthogonal by Löwdin's method, and our own script averages over energy, so counts and shares are approximate.", "A shell's centre is the mean energy of the middle 80% of its filled states, over all its element's atoms, and its marks are the means around their 10% and 90% points. Its count includes its share of the bonds, so a formally empty shell has one too.", "In our tests against measurement (in arXiv:1505.05245 and arXiv:2007.11150), r²SCAN put the d states of Zn and Cd 1.6 to 3.2 eV too high.", "Energies are from the Fermi level, and states are counted down to −17 eV. A shell may have gaps between its marks, so its centre is a mean and needn't be a level. Weight in a distant band can pull a mark far out, and the centre too.", "Densities of states are of both spins, and are converged to about 5%, except beside narrow peaks and in dips. Those at the Fermi level are averaged over about 0.1 eV, so beside a steep edge they take in its tail.", "The rest of the states lies in shells that aren't named, such as most elements' outer s, or in no orbital, as between the atoms. Most metals' empty p shells aren't projected on, so their neighbours' counts and shares take in part of that weight.", "The remaining notes are on the crystal's structure and ground state.", "Without a U, r²SCAN can turn an insulating sulfide or selenide with moments into a metal, as r²SCAN did GaV₄S₈ in our tests, though most such metals had no gap in HSE06 either.", "r²SCAN can give a metal moments that are too large, or that the real one lacks, and can choose the wrong order."], "values": {"filled_shells": {"Zn 3d": {"electrons_per_atom": 10.0, "centre_eV": -8.25, "lower_mark_eV": -8.5, "upper_mark_eV": -7.4}, "Al 3p": {"electrons_per_atom": 1.6, "centre_eV": null, "lower_mark_eV": null, "upper_mark_eV": -3.4}, "Cr 3d": {"electrons_per_atom": 4.7, "centre_eV": -3.54, "lower_mark_eV": -6.7, "upper_mark_eV": -2.1}, "S 3p": {"electrons_per_atom": 4.8, "centre_eV": -4.73, "lower_mark_eV": -7.0, "upper_mark_eV": -2.7}}, "states_at_the_fermi_level_per_eV_per_atom": 0.31, "mean_states_per_eV_per_atom_in_ranges_from_the_fermi_level": {"−1.5 to 0 eV": 0.048, "−0.3 to 0 eV": 0.21, "0 to 0.3 eV": 0.43, "0 to 1.5 eV": 0.66}, "shares_at_the_fermi_level_percent": {"Cr 3d": 58, "S 3p": 21, "Al 3p": 4, "the rest": 16}, "states_at_the_fermi_level_per_eV_per_atom_of_its_element": {"Zn 3d": 0.005, "Al 3p": 0.18, "Cr 3d": 0.64, "S 3p": 0.12}}, "structure": {"cell": {"a": 10.011}, "sites": [["Zn", "4a", 0, 0, 0], ["Al", "4c", 0.25, 0.25, 0.25], ["Cr", "16e", 0.6266, 0.6266, 0.6266], ["S", "16e", 0.3819, 0.3819, 0.3819], ["S", "16e", 0.8659, 0.8659, 0.8659]], "relaxed_in": "r²SCAN", "starting_structure": "a guess, made by putting other elements into another crystal's structure, and relaxing or resizing it with learned potentials"}, "ground_state": {"method": "r²SCAN", "program": "our DFT code", "energy_above_hull_meV_per_atom": 20, "magnetic_order": "ferromagnetic"}, "notes_on_the_results": {"notes": ["Part of Al 3p lies far down, among the s bands, which pull its lower mark down to −14.9 eV, and can pull its centre too, which comes out at −8.67 eV, so neither is given as a value.", "Within 1.5 eV of the Fermi level the density of states, per eV and atom and averaged over about 0.1 eV, is highest (0.88) at +0.95 eV. Unaveraged, it is under 0.002, as in a gap or a very light band, from about −1.68 to −0.73 eV.", "The remaining notes are on the crystal's structure and ground state.", "The ground state's Fermi level lies about 0.8 eV above a gap of about 0.9 eV, with 1 electron between them for every 14 atoms."]}, "run_times": {"this_property": ["Our DFT code, r²SCAN single point with density of states (14 atoms, 6×6×6 k-mesh, 12×12×12 k-mesh for the density of states, spin-polarised): 38 s on 16 vCPUs (AMD EPYC)."]}}